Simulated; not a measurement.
{"formula": "YAg2", "space_group": "I4/mmm", "property": "shifts of the vibrations at Γ with pressure", "method": {"name": "harmonic modes at Γ, from force constants by perturbation theory in r²SCAN, in cells with 2% less and more volume, with the shape and atoms relaxed", "program": "The DFT code, with our own scripts for the modes and their slopes", "known_error": "In our only test on a metal, Sb, the slope was nearly twice the measured one, while in 14 insulators without moments, half of 62 measured slopes, all under 10 cm⁻¹ per GPa, were met within 0.4."}, "notes": ["A Grüneisen parameter is −d ln ν/d ln V, and a slope is that times the frequency over the bulk modulus, both at zero pressure and 0 K.", "In our tests, two codes' Grüneisen parameters differed by up to 0.15 for lines above 170 cm⁻¹, and mostly by up to 0.4 for those from 90 to 150, and none under 90 was compared. For a line near 90 cm⁻¹ that pressure softens fast, they were −5.9 and −4.4.", "In our tests on 20 non-magnetic metals in r²SCAN, 1.5 times the k-points along each axis changed the highest line's Grüneisen parameter by 3% or less in 18, and by 10 and 14% in the other two.", "The k-points can move a metal's low modes far: in our tests a denser mesh raised one by half in one metal, and made a large imaginary one real in another."], "caution": "Some of these results are doubtful; see the notes after them.", "structure": {"cell": {"a": 3.715, "c": 9.226}, "sites": [["Y", "2a", 0, 0, 0], ["Ag", "4e", 0, 0, 0.3291]], "relaxed_in": "r²SCAN", "starting_structure": "a calculated one from the Materials Project"}, "values": {"highest_mode_slope_cm-1_per_GPa": 3.6, "highest_mode_gruneisen_parameter": 1.75, "least_gruneisen_parameter_of_modes_from_50_cm-1": 1.6, "modes": [{"frequency_cm-1": 103, "symmetry": "Eg", "allowed_in": "Raman", "gruneisen_parameter": 2.9, "slope_cm-1_per_GPa": 3.6, "kinetic_energy_and_motion": "Ag 100%"}, {"frequency_cm-1": 118, "symmetry": "A1g", "allowed_in": "Raman", "gruneisen_parameter": 2.0, "slope_cm-1_per_GPa": 2.9, "kinetic_energy_and_motion": "Ag 100%"}, {"frequency_cm-1": 143, "symmetry": "Eu", "allowed_in": "infrared", "gruneisen_parameter": 1.6, "slope_cm-1_per_GPa": 2.8, "kinetic_energy_and_motion": "Y 71%, Ag 29%"}, {"frequency_cm-1": 170, "symmetry": "A2u", "allowed_in": "infrared", "gruneisen_parameter": 1.75, "slope_cm-1_per_GPa": 3.6, "kinetic_energy_and_motion": "Y 71%, Ag 29%"}], "bulk_modulus_GPa": 82, "percent_change_of_axes_for_1_percent_of_volume": {"a": 0.38, "c": 0.24}}, "ground_state": {"method": "r²SCAN", "program": "dft", "energy_above_hull_meV_per_atom": 0, "magnetic_order": "none"}, "notes_on_the_results": {"notes": ["If it's really a metal, free electrons largely hide the infrared lines.", "A separate calculation of its harmonic spectrum, by frozen waves, found no imaginary mode at its own wavevectors.", "The remaining notes are on the crystal's structure and ground state.", "Learned potentials relaxed some other structures of this formula and put them higher, and DFT didn't calculate them, so one may still be lower."]}, "run_times": {"this_property": ["r²SCAN relaxation in a fixed cell, 5 runs (3 atoms, 3,888 k-points): from 6 s (2 steps) to 11 s (3 steps) on 16 vCPUs, summing to 43 s.", "r²SCAN DFPT Γ-point phonons with their ground state, 3 runs (3 atoms, 3,200 k-points): 2.1 to 2.8 min each on 16 vCPUs (AMD EPYC), summing to 7.2 min.", "Together these used 2.1 vCPU-hours."]}}